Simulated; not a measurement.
{"formula": "HgGaAlTe4", "space_group": "I-4", "property": "electric field gradients and quadrupole couplings", "method": {"name": "r²SCAN+rVV10", "program": "dft", "known_error": "These runs use's own PAW data, which differ from the ground state's."}, "notes": ["The gradients are for atoms at rest. Vzz is the tensor's principal value of largest size. A coupling is the size of eQVzz/h, for the isotope's tabulated quadrupole moment Q (Stone, IAEA, INDC(NDS)-0833, 2021).", "Spin–orbit coupling is left out, which can move the gradients at and beside Hg and Te. In our tests it moved some heavy elements' by next to nothing, and Bi's in Bi₂Se₃ by over half.", "We haven't compared a gradient at Hg with measurement, so the known error doesn't cover it.", "The remaining notes are on the crystal's structure and ground state.", "The gap in r²SCAN+rVV10 is typically 20 to 30% too narrow, by our tests.", "With spin–orbit coupling a gap in r²SCAN+rVV10 is usually too narrow, so it needn't be nearer the real one than the gap without."], "structure": {"cell": {"a": 6.158, "c": 11.827}, "sites": [["Hg", "2a", 0, 0, 0], ["Ga", "2c", 0, 0.5, 0.25], ["Al", "2b", 0, 0, 0.5], ["Te", "8g", 0.2237, 0.2477, 0.6384]], "relaxed_in": "r²SCAN+rVV10", "starting_structure": "a calculated one from the Open Quantum Materials Database"}, "values": {"sites": {"Hg": {"Vzz_1e21_V_per_m2": 2.13, "asymmetry": 0.0, "Vzz_axis": "along c", "isotope": "201Hg", "quadrupole_coupling_size_MHz": 19.9, "highest_NQR_line_MHz": 9.95}, "Ga": {"Vzz_1e21_V_per_m2": 1.14, "asymmetry": 0.0, "isotope": "69Ga", "quadrupole_coupling_size_MHz": 4.7, "highest_NQR_line_MHz": 2.35}, "Al": {"Vzz_1e21_V_per_m2": -0.42, "asymmetry": 0.0, "isotope": "27Al", "quadrupole_coupling_size_MHz": 1.49, "highest_NQR_line_MHz": 0.448}, "Te": {"Vzz_1e21_V_per_m2": -24.4, "asymmetry": 0.56}}}, "ground_state": {"method": "r²SCAN+rVV10", "program": "dft", "energy_above_hull_meV_per_atom": 2, "magnetic_order": "none"}, "run_times": {"this_property": ["r²SCAN+rVV10 single point with electric field gradients (7 atoms, 200 k-points): 22 s on 4 vCPUs (Intel Xeon)."]}}